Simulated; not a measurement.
{"formula": "V12PdGe3", "space_group": "Pmmm", "property": "magnetic moments under pressure", "method": {"name": "r²SCAN, from cells of slightly less and more volume with the shape and atoms relaxed, at 0 K", "program": "dft", "known_error": "In our tests of r²SCAN on three strongly magnetic metals, the net moment's fall with pressure was within 12% of the measured one in two of them, but three times too small in YFe₂, and in 29 crystals whose d ln m/d ln V was 1 or more, another meta-GGA found no magnetic order in half, and typically differed by a factor of two in the rest."}, "caution": "Some of these results are doubtful; see the notes after them.", "values": {"log_moment_slope_with_log_volume": 25.7, "hydrostatic_bulk_modulus_GPa": 174}, "structure": {"cell": {"a": 4.751, "b": 4.755, "c": 9.487}, "sites": [["V", "2m", 0, 0.2506, 0], ["V", "2n", 0, 0.2496, 0.5], ["V", "2s", 0.5, 0, 0.1202], ["V", "2s", 0.5, 0, 0.3698], ["V", "4x", 0.248, 0.5, 0.2525], ["Pd", "1f", 0.5, 0.5, 0], ["Ge", "1h", 0.5, 0.5, 0.5], ["Ge", "2q", 0, 0, 0.2517]], "relaxed_in": "r²SCAN", "starting_structure": "a calculated one from the Alexandria database"}, "ground_state": {"method": "r²SCAN", "program": "dft", "energy_above_hull_meV_per_atom": 11, "magnetic_order": "antiferromagnetic", "kind_of_order_is_decided_in_this_method": false}, "notes_on_the_results": {"notes": ["With 2% less and more volume (steps of 0.02 in ln V), and the shape and atoms relaxed, in the same magnetic order, the pressure changes by +3.82 and −3.14 GPa, which is a bulk modulus of 174 GPa. Each 1% of volume changes a by 0.42%, b by 0.31% and c by 0.27%.", "The integral of the spin density's size, which is 0.25 μB per atom, changes by −45.42% when squeezed and by +57.48% when stretched, so d ln m/d ln V is 25.73.", "Its elastic constants didn't settle whether the structure is mechanically stable, and these results are for it with its symmetry kept.", "The remaining notes are on the crystal's structure and ground state.", "The magnetic order is undecided, since the lowest states are too close to rank with confidence. DFT often gives a metal weak moments that the real one lacks, so this one's may not be real."]}, "run_times": {"this_property": ["r²SCAN relaxation in a fixed cell, 10 runs (32 atoms, 224 k-points, spin-polarised): from 2.4 min (4 steps) to 9.6 min (6 steps) on 16 vCPUs, summing to 37 min."]}}